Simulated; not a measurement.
{"formula": "C7H8O2S", "space_group": "P2_1/c", "property": "vacancy", "of": {"defect": "H vacancy", "site": ["H", "4e", 0.1401, 0.1625, 0.1292], "charge": 0}, "method": {"name": "r²SCAN+rVV10 supercell, relaxed in a fixed cell", "program": "dft", "known_error": "In 25 pure metals the vacancy's energy was 0.3 eV from the measured one on average and up to 1.1 eV off, and five vacancies other than O's in compounds with a gap were 0.2 to 1.1 eV too low; no alloy or metallic compound was checked, and of magnetic compounds only two oxides, whose O vacancies were 0.3 and 0.9 eV too high."}, "notes": ["It is in a supercell of 144 atoms that repeats every 10.4 Å.", "In the compound the chemical potential of H is at most its element's, and wherever it is lower, the vacancy costs less by as much.", "Only the neutral defect was calculated, though in a crystal with a gap a charged one may cost less.", "An element's sites are numbered in the order in which the structure lists them.", "The remaining notes are on the crystal's structure and ground state.", "In a crystal of molecules, the gap in r²SCAN+rVV10 was typically 35 to 45% narrower than by G₀W₀ in our tests."], "structure": {"cell": {"a": 7.989, "b": 8.964, "c": 10.316, "beta": 111.83}, "sites": [["C", "4e", 0.0305, 0.238, 0.1234], ["C", "4e", 0.291, 0.6344, 0.7587], ["C", "4e", 0.3089, 0.7489, 0.8543], ["C", "4e", 0.3822, 0.1838, 0.5196], ["C", "4e", 0.3981, 0.069, 0.614], ["C", "4e", 0.4388, 0.5441, 0.7756], ["C", "4e", 0.4706, 0.7255, 0.4654], ["H", "4e", 0.0783, 0.1697, 0.6965], ["H", "4e", 0.0345, 0.72, 0.9828], ["H", "4e", 0.1401, 0.1625, 0.1292], ["H", "4e", 0.1642, 0.6168, 0.6721], ["H", "4e", 0.2546, 0.2031, 0.4349], ["H", "4e", 0.2824, -0.0011, 0.6017], ["H", "4e", 0.427, 0.0451, 0.2017], ["H", "4e", 0.4816, 0.6348, 0.5373], ["O", "4e", 0.04, 0.599, 0.1815], ["O", "4e", 0.1842, 0.5066, 0.4249], ["S", "4e", 0.1234, 0.6317, 0.3296]], "relaxed_in": "r²SCAN+rVV10", "starting_structure": "a measured one from the Crystallography Open Database"}, "values": {"formation_energy_with_its_atom_put_in_its_element_eV": 2.27, "the_same_with_no_atom_moved_eV": 2.59, "element_as": "H₂ molecules", "change_of_net_moment_muB": 1.0}, "ground_state": {"method": "r²SCAN+rVV10", "program": "dft", "energy_above_hull_meV_per_atom": 194, "magnetic_order": "none"}, "notes_on_the_results": {"notes": ["Of the sites that DFT relaxed, the cheapest is H3.", "Relaxing moves the nearest atom, C, by 0.04 Å outwards. The distances that shorten by 0.4 Å or more, to under 3.6 Å, are 1 H–O from 3.43 to 2.38 Å, 1 C–H from 3.34 to 2.89 Å, 1 H–O from 3.71 to 3.02 Å, 2 C–H from 4.71 to 3.43 Å, 2 H–H from 4.02 to 2.76 Å, 1 H–H from 3.67 to 3.04 Å and 1 more, which may include new bonds. Further out, 2 H move by 0.7 to 1.3 Å.", "The crystal's gap in r²SCAN+rVV10 is 4.44 eV, and the vacancy leaves 1.0 empty states in it, about 2.8 eV above the valence band. Its filled levels lie up to about 0.2 eV above the valence band.", "A learned potential (PET-OMat) gave DFT its first guesses. It also pushed the atoms around this vacancy to look for other minima, and the lowest that it reached in that way led DFT to the form that counts. Such a search can miss a still lower one. Also relaxed: H2, at the same energy (its largest move is H's 0.76 Å); H1 from a pushed guess, at the same energy (its largest move is H's 1.27 Å); H3 from its first guess, 0.03 eV higher (its largest move is H's 0.37 Å); H7, 0.37 eV higher; H4, 0.41 eV higher; H5, 0.41 eV higher; H6, 0.41 eV higher; H8, 0.42 eV higher.", "The remaining notes are on the crystal's structure and ground state.", "Its volume ends 8% smaller than in the measured structure from which it began. The calculation leaves out thermal and zero-point expansion."]}, "run_times": {"this_property": ["Choice of a supercell: 3 s on 16 vCPUs (Intel Xeon).", "The learned potential PET-OMat, relaxations of a supercell with a vacancy (143 atoms, 8 defect positions): 12 min on 16 vCPUs (Intel Xeon).", "r²SCAN+rVV10 relaxation in a fixed cell, 29 runs (9 k-points): from 33 s (143 atoms, 7 steps) to 2.6 min (143 atoms, spin-polarised, 7 steps) on 16 vCPUs, summing to 32 min.", "r²SCAN+rVV10 single point, 42 runs: from 9 s (72 atoms, 18 k-points) to 2.2 min (143 atoms, 9 k-points, spin-polarised) on 16 vCPUs, summing to 33 min.", "Together these used 21 vCPU-hours.", "Its runs, timed or not, include those on the perfect crystal, but not any shared ones behind its element's energy."]}}